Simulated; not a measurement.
{"formula": "KBaBi", "space_group": "P6_3/mmc", "property": "orbital make-up of the electronic states", "method": {"name": "r²SCAN+rVV10, with Löwdin's projections of the states", "program": "our DFT code", "known_error": "In our tests on 61 crystals, our DFT code and VASP agreed within 0.05 eV on a centre and 1 point on a share nine times in ten, but another choice of orbitals often changes a share by 10 to 60% of itself, and typically moves a centre by 0.1 eV, or by 0.3 for an early metal's d and 0.7 for a metal's p."}, "notes": ["Our DFT code projects the states on free atoms' orbitals, made orthogonal by Löwdin's method, and our own script averages over energy, so counts and shares are approximate.", "A shell's centre is the mean energy of the middle 80% of its filled states, over all its element's atoms, and its marks are the means around their 10% and 90% points. Its count includes its share of the bonds, so a formally empty shell has one too.", "Energies are from the valence-band top, and states are counted down to −17 eV. A shell may have gaps between its marks, so its centre is a mean and needn't be a level. Weight in a distant band can pull a mark far out, and the centre too.", "The shares of the highest filled and the lowest empty state are means over any states that are degenerate with them. Those within 0.3 eV can differ, since a flatter band nearby can outweigh that state.", "The rest of the states lies in shells that aren't named, such as most elements' outer s, or in no orbital, as between the atoms. At the lowest empty state it is so large that the named shells are a poor description. Most metals' empty p shells aren't projected on, so their neighbours' counts and shares take in part of that weight.", "The empty d shell of Ba is projected on for the shares, and not for the counts.", "The d shell of Ba is wide enough to take in part of the neighbours' states, so its weight in the filled states can be too high.", "These states are calculated without spin–orbit coupling, which would split Ba 5p and Bi 6p, and could mix or swap the make-up of the band edges.", "The remaining notes are on the crystal's structure and ground state.", "The ground state's two gaps alone don't show whether spin–orbit coupling has inverted the bands.", "Without spin–orbit coupling, the gap in r²SCAN+rVV10 of a compound of Pb, Bi or Po can be far wider than the real one, as it is in PbTe and Bi₂Te₃.", "With spin–orbit coupling a gap in r²SCAN+rVV10 is usually too narrow, unless the bands are inverted, so it needn't be nearer the real one than the gap without."], "values": {"filled_shells": {"K 3p": {"electrons_per_atom": 6.0, "centre_eV": -15.85, "lower_mark_eV": -16.0, "upper_mark_eV": -15.8}, "Ba 5p": {"electrons_per_atom": 6.0, "centre_eV": -14.2, "lower_mark_eV": -14.3, "upper_mark_eV": -14.1}, "Bi 6s": {"electrons_per_atom": 1.8, "centre_eV": -9.99, "lower_mark_eV": -10.2, "upper_mark_eV": -9.9}, "Bi 6p": {"electrons_per_atom": 4.9, "centre_eV": -1.5, "lower_mark_eV": -2.3, "upper_mark_eV": -1.0}}, "shares_within_0.3_eV_of_the_valence_band_top_percent": {"Bi 6p": 86, "Ba 5d": 8, "Bi 6s": 1, "the rest": 5}, "shares_within_0.3_eV_of_the_conduction_band_bottom_percent": {"Ba 5d": 48, "Bi 6s": 10, "Bi 6p": 4, "the rest": 37}, "shares_of_the_highest_filled_state_percent": {"Bi 6p": 97, "the rest": 3}, "shares_of_the_lowest_empty_state_percent": {"Bi 6s": 23, "Ba 5d": 7, "the rest": 70}}, "structure": {"cell": {"a": 6.083, "c": 7.486}, "sites": [["K", "2a", 0, 0, 0], ["Ba", "2c", "1/3", "2/3", 0.25], ["Bi", "2d", "1/3", "2/3", 0.75]], "relaxed_in": "r²SCAN+rVV10", "starting_structure": "a calculated one from the Open Quantum Materials Database"}, "ground_state": {"method": "r²SCAN+rVV10", "program": "our DFT code", "energy_above_hull_meV_per_atom": 0, "magnetic_order": "none"}, "notes_on_the_results": {"notes": ["The highest energy at which K 3p holds most of the states is −15.74 eV, and the next band begins 1.40 eV above that. The highest energy at which Ba 5p holds most of the states is −14.04 eV, and the next band begins 3.70 eV above that."]}, "run_times": {"this_property": ["Our DFT code, r²SCAN+rVV10 single point with density of states, 2 runs (6 atoms, 144 k-points, 968-point k-mesh for the density of states): 8 to 21 s each on 16 vCPUs.", "Of these, the runs added for the analysis of the shells (methods run: r²SCAN+rVV10) used 2.1 vCPU-minutes.", "Of these, the runs added for the analysis of the band edges (methods run: r²SCAN+rVV10) used 5.6 vCPU-minutes.", "A calculation may also rest on runs that weren't added for it."]}}